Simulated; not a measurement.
{"material": "amorphous Hf₅₅Si₃₅Al₁₀ oxynitride with 38% N", "family": "amorphous high-κ oxides", "design": {"base": "Hf", "second": "Al", "second_percent": 10, "third": "Si", "third_percent": 35, "fourth": null, "fourth_percent": 0, "nitrogen": 38}, "nominal_atomic_percent": {"Al": 3.79, "Hf": 20.84, "N": 23.6, "O": 38.5, "Si": 13.26}, "method": "One cell of this glass, which learned potentials quenched from the melt and DFT then relaxed. One cell's values scatter about the glass's. Springs kept the hot anions from pairing. So fast a quench leaves more disorder than a real glass has, and the composition may really crystallise or unmix. VASP then calculated the cells in r²SCAN+rVV10 at one k-point, without spin. A cell counts as relaxed if no force is over 0.15 eV/Å. A learned potential proposes how the ions follow a strain or a field, and directions in which it slides are pinned. That can leave one cell's modulus a fifth too high. The moduli are Voigt's averages, an upper bound. Neighbours are counted within 1.32 times the cation's usual distance to its three nearest anions, and their means are over the cations. The mean bond length averages each kind of bond's median. The formation energy is from the elements' crystals and molecules, whose runs had their own cutoff and k-meshes, with no correction. The electrons' responses are plain r²SCAN's. The spectrum is of independent electrons on a finer mesh, with the empty bands raised by HSE06's shift. Tauc's line is fitted where α is 30,000 to 200,000 per cm, and no gap is given where it ends well below the cells' lowest transitions. The index is at 633 nm, from ε∞ in a finite field, with that spectrum's dispersion.", "check_against_measurements": {"summary": "Against measurements on dense films and bulk glasses of oxides and oxynitrides, this method's mean error, and its root-mean-square error in a change, were: density 1% low and 5% (45 cases); Young's modulus 18% low and 21% (29 cases); index 1% high and 3% (34 cases); dielectric constant κ 3% low and 37% (76 cases); Tauc gap 13% low and 23% (31 cases, and 1 with no value). Over amorphous materials of all sorts, they were 1% high and 2% for 50 bond lengths, and 1% high and 13% for 53 coordination numbers. No formation energy or thermal conductivity was compared.", "properties": {"density": {"bar": "met", "least_change_taken_as_resolved": "12%"}, "Young's modulus": {"bar": "missed, with an error in a change of 21% (23% among films), against a bar of 11% and 64% for predicting no change", "least_change_taken_as_resolved": "26%"}, "refractive index": {"bar": "missed, with an error in a change of 4.1% among films, against a bar of 3.5% and 19% for predicting no change", "least_change_taken_as_resolved": "7%"}, "dielectric constant κ": {"bar": "missed, with an error in a change of 37% (45% among films), against a bar of 15% and 90% for predicting no change", "least_change_taken_as_resolved": "57%"}, "Tauc gap": {"bar": "missed, with an error in a change of 23%, against a bar of 9% and 39% for predicting no change", "least_change_taken_as_resolved": "26%"}, "mean bond length": {"bar": "missed, with an error in a change of 2.7% among films, against a bar of 2% and 22% for predicting no change", "least_change_taken_as_resolved": "4%"}, "mean coordination number": {"bar": "missed, with an error in a change of 13% (15% among films), against a bar of 10% and 69% for predicting no change", "least_change_taken_as_resolved": "17%"}}}, "atoms_in_the_cell": {"Al": 3, "Hf": 21, "N": 23, "O": 38, "Si": 13}, "density_g_per_cm3": 7.1, "youngs_modulus_gpa": 152.699, "mean_coordination": 5.216, "mean_bond_length_angstrom": 1.99, "formation_energy_ev_per_atom": -2.599, "static_dielectric_constant": 15.17, "refractive_index": 2.128, "tauc_gap_ev": 4.083, "bulk_modulus_gpa": 130.175, "shear_modulus_gpa": 58.528, "electronic_dielectric_constant": 4.351, "hse06_gap_between_levels_at_gamma_ev": 3.922, "failures": [], "structure_from_the_learned_potential": {"cubic_cell_side_angstrom": 10.643, "positions_angstrom": {"Al": [[4.753, 5.512, 10.525], [2.784, 9.617, 4.042], [4.816, 5.304, 5.587]], "Hf": [[6.102, 8.472, 0.552], [5.028, 5.995, 2.779], [10.468, 5.307, 5.193], [5.872, 7.39, 8.378], [2.976, 7.98, 0.267], [5.095, 2.894, 3.917], [8.07, 8.414, 3.14], [2.731, 1.188, 1.943], [0.417, 1.595, 8.137], [2.153, 4.258, 2.858], [7.9, 5.4, 1.105], [0.234, 8.655, 7.649], [5.883, 0.023, 2.996], [5.544, 0.175, 6.681], [3.546, 0.38, 9.395], [0.216, 1.712, 4.636], [2.855, 5.818, 7.936], [5.961, 2.794, 0.301], [10.407, 5.341, 8.616], [7.945, 2.819, 7.091], [2.525, 3.508, 10.315]], "N": [[1.613, 4.919, 9.347], [1.179, 5.035, 6.732], [3.636, 3.922, 6.621], [1.266, 0.062, 3.942], [3.251, 2.498, 3.247], [2.0, 1.761, 9.381], [1.371, 3.015, 1.393], [7.126, 9.711, 1.756], [4.573, 3.909, 9.477], [7.485, 0.788, 6.653], [10.491, 7.39, 9.232], [9.149, 4.876, 10.168], [9.055, 10.08, 4.395], [9.629, 3.095, 8.301], [6.403, 9.213, 4.256], [1.116, 3.617, 4.579], [1.138, 7.264, 1.043], [3.825, 9.349, 5.54], [6.172, 4.68, 4.373], [8.298, 6.755, 4.827], [4.711, 1.49, 8.02], [3.878, 6.853, 9.524], [8.798, 4.044, 5.532]], "O": [[4.175, 9.476, 8.094], [1.937, 9.644, 10.185], [7.505, 6.582, 7.555], [3.879, 10.348, 2.816], [5.99, 2.035, 2.363], [3.377, 5.009, 1.249], [6.05, 8.638, 6.675], [1.473, 2.146, 6.499], [6.139, 3.684, 7.11], [4.679, 6.281, 7.045], [4.1, 1.62, 0.46], [5.773, 4.651, 1.277], [8.828, 8.917, 6.829], [2.339, 8.11, 3.297], [10.381, 8.345, 3.142], [7.805, 3.283, 0.848], [1.805, 10.166, 7.458], [4.439, 7.464, 1.553], [4.37, 9.584, 0.163], [6.595, 8.922, 9.37], [0.76, 0.58, 1.115], [0.557, 8.693, 5.582], [4.936, 6.98, 4.63], [10.033, 9.233, 0.516], [9.005, 7.133, 1.151], [5.361, 1.224, 4.914], [3.749, 4.923, 4.034], [6.786, 6.962, 2.313], [8.543, 4.91, 2.958], [9.76, 2.051, 0.032], [2.202, 7.718, 7.361], [9.967, 2.032, 2.861], [6.361, 6.428, 10.277], [9.966, 6.655, 6.824], [10.039, 0.746, 6.369], [10.421, 10.45, 8.978], [0.851, 5.939, 3.434], [7.303, 2.604, 9.295]], "Si": [[8.684, 10.441, 6.02], [1.035, 7.392, 2.701], [10.287, 7.623, 0.252], [8.762, 3.213, 9.973], [0.428, 10.217, 10.479], [4.747, 3.205, 7.847], [7.843, 5.046, 4.427], [5.309, 8.425, 5.228], [8.457, 7.256, 6.455], [1.981, 3.658, 6.115], [2.982, 9.139, 7.025], [0.024, 9.51, 4.306], [10.617, 2.057, 1.398]]}}, "structure_relaxed_by_dft": {"cubic_cell_side_angstrom": 10.622, "positions_angstrom": {"Al": [[4.737, 5.503, 10.511], [2.793, 9.607, 4.026], [4.804, 5.303, 5.567]], "Hf": [[6.102, 8.45, 0.554], [5.023, 5.977, 2.779], [10.448, 5.32, 5.179], [5.853, 7.388, 8.364], [2.963, 7.95, 0.279], [5.06, 2.89, 3.948], [8.076, 8.399, 3.104], [2.696, 1.169, 1.951], [0.427, 1.585, 8.125], [2.137, 4.252, 2.845], [7.874, 5.38, 1.101], [0.239, 8.644, 7.628], [5.896, 0.049, 2.976], [5.523, 0.166, 6.674], [3.542, 0.363, 9.397], [0.188, 1.733, 4.64], [2.86, 5.799, 7.911], [5.944, 2.778, 0.299], [10.377, 5.339, 8.587], [7.931, 2.805, 7.084], [2.515, 3.5, 10.308]], "N": [[1.604, 4.901, 9.32], [1.177, 5.035, 6.723], [3.636, 3.91, 6.59], [1.281, 0.094, 3.924], [3.228, 2.509, 3.234], [1.986, 1.73, 9.405], [1.348, 3.0, 1.399], [7.138, 9.705, 1.742], [4.56, 3.909, 9.451], [7.462, 0.784, 6.626], [10.454, 7.389, 9.204], [9.127, 4.869, 10.146], [9.052, 10.078, 4.377], [9.615, 3.089, 8.287], [6.41, 9.197, 4.233], [1.093, 3.624, 4.575], [1.114, 7.218, 1.028], [3.826, 9.329, 5.53], [6.164, 4.671, 4.37], [8.301, 6.729, 4.82], [4.695, 1.476, 8.019], [3.871, 6.838, 9.499], [8.79, 4.022, 5.526]], "O": [[4.182, 9.433, 8.089], [1.925, 9.609, 10.179], [7.503, 6.572, 7.557], [3.89, 10.34, 2.81], [5.963, 2.062, 2.377], [3.357, 4.991, 1.241], [6.056, 8.619, 6.659], [1.474, 2.141, 6.489], [6.128, 3.662, 7.082], [4.68, 6.271, 7.029], [4.094, 1.611, 0.471], [5.757, 4.635, 1.274], [8.818, 8.901, 6.804], [2.36, 8.12, 3.223], [10.366, 8.341, 3.126], [7.791, 3.271, 0.839], [1.817, 10.15, 7.456], [4.446, 7.411, 1.521], [4.362, 9.559, 0.182], [6.59, 8.923, 9.353], [0.736, 0.569, 1.128], [0.587, 8.682, 5.553], [4.928, 6.97, 4.621], [9.996, 9.211, 0.524], [8.957, 7.128, 1.149], [5.327, 1.204, 4.916], [3.736, 4.914, 4.03], [6.774, 6.952, 2.315], [8.532, 4.895, 2.952], [9.731, 2.027, 0.018], [2.202, 7.696, 7.347], [9.918, 2.021, 2.864], [6.347, 6.414, 10.261], [9.961, 6.659, 6.816], [10.02, 0.744, 6.37], [10.404, 10.417, 8.956], [0.864, 5.952, 3.45], [7.28, 2.6, 9.261]], "Si": [[8.666, 10.422, 5.999], [1.036, 7.384, 2.682], [10.246, 7.603, 0.246], [8.743, 3.204, 9.94], [0.414, 10.193, 10.463], [4.738, 3.191, 7.828], [7.832, 5.025, 4.425], [5.319, 8.417, 5.205], [8.441, 7.242, 6.443], [1.972, 3.657, 6.097], [2.987, 9.113, 7.013], [0.041, 9.515, 4.285], [10.569, 2.047, 1.398]]}}, "run_times": ["melt and quench on the learned potential PET-MAD-S 1.6 (with VASP's single points, to correct its pressure), 6 runs (98 to 103 atoms): 3,064 to 5,753 s each on 4 vCPUs (AMD EPYC, Intel Xeon).", "r²SCAN+rVV10 relaxation in VASP, 6 runs (98 to 103 atoms): 313 to 965 s each on 16 vCPUs (AMD EPYC).", "r²SCAN response to a field in VASP, 4 runs (98 to 103 atoms): 638 to 1,876 s each on 16 vCPUs (AMD EPYC, Intel Xeon).", "r²SCAN+rVV10 force constants in VASP, 4 runs (98 to 103 atoms): 521 to 829 s each on 16 vCPUs (AMD EPYC, Intel Xeon).", "r²SCAN+rVV10 elastic constants in VASP, 6 runs (98 to 103 atoms): 832 to 1,169 s each on 16 vCPUs (AMD EPYC, Intel Xeon).", "HSE06 levels in VASP, 4 runs (98 to 103 atoms): 150 to 183 s each on 16 vCPUs (AMD EPYC, Intel Xeon).", "r²SCAN optical spectrum in VASP, 4 runs (98 to 103 atoms): 505 to 905 s each on 16 vCPUs (AMD EPYC, Intel Xeon)."]}